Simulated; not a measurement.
{"formula": "La2HfIr4Si3", "space_group": "P-4m2", "property": "Mössbauer parameters", "of": {"nucleus": "193Ir"}, "method": {"name": "r²SCAN", "program": "dft", "known_error": "These runs use's own PAW data, which differ from the ground state's."}, "notes": ["Spin–orbit coupling is left out, which can move the gradients at and beside Hf and Ir. In our tests it moved some heavy elements' by next to nothing, and Bi's in Bi₂Se₃ by over half."], "structure": {"cell": {"a": 4.17, "c": 10.667}, "sites": [["La", "2g", 0, 0.5, 0.2608], ["Hf", "1a", 0, 0, 0], ["Ir", "1c", 0.5, 0.5, 0.5], ["Ir", "1d", 0, 0, 0.5], ["Ir", "2g", 0, 0.5, 0.8519], ["Si", "1b", 0.5, 0.5, 0], ["Si", "2g", 0, 0.5, 0.6193]], "relaxed_in": "r²SCAN", "starting_structure": "a calculated one from the Alexandria database"}, "values": {"sites": {"Ir1": {"isomer_shift_mm_per_s": 0.1, "quadrupole_splitting_mm_per_s": 1.7, "Vzz_1e21_V_per_m2": 11.0, "asymmetry": 0, "Vzz_axis": "along c"}, "Ir2": {"isomer_shift_mm_per_s": 0.04, "quadrupole_splitting_mm_per_s": 0.73, "Vzz_1e21_V_per_m2": 4.72, "asymmetry": 0, "Vzz_axis": "along c"}, "Ir3": {"isomer_shift_mm_per_s": 1.52, "quadrupole_splitting_mm_per_s": 6.82, "Vzz_1e21_V_per_m2": 44.2, "asymmetry": 0.01, "Vzz_axis": "at right angles to c"}}, "mean_isomer_shift_mm_per_s": 0.8}, "ground_state": {"method": "r²SCAN", "program": "dft", "energy_above_hull_meV_per_atom": 25, "magnetic_order": "none"}, "notes_on_the_results": {"notes": ["The parameters are for atoms at rest. Velocities are for the γ ray of 73 keV. The splitting has the sign of eQVzz, for the ground level's tabulated quadrupole moment Q of +751 mb (Stone, IAEA, INDC(NDS)-0833, 2021). A site's number counts its element's sites in the structure's order.", "By Löwdin's projections in the DFT code, Ir1's d orbitals hold 8.08 electrons, and dxy + dx²−y² − (dxz + dyz)/2 − dz² is −0.23, with z along the axis of Vzz; Ir2's d orbitals hold 8.06 electrons, and dxy + dx²−y² − (dxz + dyz)/2 − dz² is −0.18, with z along the axis of Vzz; Ir3's d orbitals hold 8.07 electrons, and dxy + dx²−y² − (dxz + dyz)/2 − dz² is −0.02, with z along the axis of Vzz. These counts move charge from anions to cations, so they compare only between sites with like neighbours, and to about 0.03 electron. A positive imbalance makes Vzz more positive, but uneven p orbitals, which aren't counted, often outweigh it.", "The isomer shift is against Ir metal, from the density at the nucleus by a straight line that is fitted to the measured shifts of 7 sites. So few sites make the known error itself unsure, and five of them are complex ions, which we calculated in salts of our own choice."]}, "run_times": {"this_property": ["r²SCAN single point with electric field gradients (10 atoms, 2,250 k-points): 2.1 min on 4 vCPUs (Intel Xeon).", "r²SCAN single point with electric field gradients on a coarser k-mesh as a check (10 atoms, 968 k-points): 44 s on 4 vCPUs (Intel Xeon).", "r²SCAN single point (10 atoms, 486 k-points): 50 s on 4 vCPUs (AMD EPYC).", "Together these used 15 vCPU-minutes."]}}